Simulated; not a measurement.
{"property": "capture of carriers at a defect's level", "host": "β-Ga₂O₃", "formula": "Ga2O3", "space_group": "C2/m", "defect": "Be on a site of Ga next to C on a site of O", "symbol": "Be_Ga–C_O", "level": "(+3/+2)", "lies_on": "site 1 of Ga's 2 kinds (4 O at a mean 1.84 Å in the crystal) and site 1 of O's 3 kinds (3 Ga at a mean 1.91 Å in the crystal)", "series": ["Capture at the levels of Be_Ga–C_O in β-Ga₂O₃", "Capture at the (+3/+2) level of Be_Ga in β-Ga₂O₃, alone and with a neighbouring defect", "Capture at the (+3/+2) level of C_O in β-Ga₂O₃, alone and with a neighbouring defect"], "method": "Every value is calculated by DFT, and not measured, in our plane-wave PAW DFT code. Each is under its method's name: the screened hybrid HSE06; DD-r²SCAN, which is r²SCAN with a share of 1/ε∞ = 0.265 of unscreened exact exchange; the middle-range hybrid HISS; or plain r²SCAN, whose gap is too narrow. The cell has 170 sites, on r²SCAN's lattice, with one mean-value k-point and smooth cutoffs centred on 510 eV (HSE06 and HISS) and 540 eV (DD-r²SCAN and r²SCAN). Each charge's start came from a search of many sites, shapes and spins in r²SCAN and HSE06, on an earlier build. HSE06 relaxed those starts. To find two states that a downhill path joins, one charge's structure is then given the other charge and relaxed. Each method relaxed both states at those spins, and followed each along the line through the minima, with closed shells kept unpolarised. Lower electronic states were searched for at both minima's structures, and not at the other points. The points take a looser SCF tolerance than the default, which moved a test's energy by under 0.2 meV. Where the carrier leaves its orbital on the defect, the difference of the two curves is extended as a straight line. Levels have Kumagai and Oba's correction (Phys. Rev. B 89, 195205), and count from that method's own band edges. The ions beyond the cell are added, as a second vibration that a point charge displaces, to the relaxation energies, Huang–Rhys factors, light, barriers and cross-sections. Cross-sections follow Alkauskas, Yan and Van de Walle (Phys. Rev. B 90, 075202), on each method's anharmonic curves. All take HSE06's electron–phonon coupling with the bands within 26 meV of the edge, uncorrected for the cell's charge, and a point charge's Sommerfeld factor at HSE06's harmonic mean mass. That analysis is by our own code. There is no spin–orbit coupling, dispersion term, vibrational entropy or narrowing of the gap by vibrations.", "lab_check": {"result": "This kind missed most of the marks that were set before it was compared with measurements. Only its levels passed. The figures are HSE06's, mostly for Si, Ge and GaN, and no gate oxide or silicon nitride was checked.", "levels": "Passed in HSE06 and DD-r²SCAN, and missed in the other two. 55 of 57 were found, and missed by 0.13 eV on average (10% of the gap), and by up to 0.67. DD-r²SCAN's missed by 0.13, HISS's by 0.18 and r²SCAN's by 0.28. Differences within a host missed by 0.14 eV, which is 90% of their mean size, though those over 0.2 eV had the right sign in 93% of pairs. The only three in oxides (Ga₂O₃ and ZnO) were all about 0.4 eV too shallow (34 to 71% of their depth). HSE06's gaps of GaN and AlN are 8% too narrow, and the other hybrids' 5 to 16% too wide. Oxides' gaps may be further off.", "relaxation_energies": "Missed. 20 were too large by 0.17 eV on average (53% of the measured mean), as an offset and not a factor, and the other hybrids' were larger still. In GaN about 0.07 eV of that comes from how the measured ones are defined. Changes within a host were good to 28%, and those over 0.1 eV had the right sign in 96% of pairs. Ten phonon energies were 37% too low, largely as they leave out the ions beyond the cell.", "light": "Missed. All 16 energies were too low, by 0.45 eV on average (17%; DD-r²SCAN's missed by 12% and HISS's by 11%) and by up to 1.3 in ZnO, though changes over 0.2 eV within a host all had the right sign. Ten widths in GaN were within 11% on average, but their order was unreliable.", "cross_sections": "Missed badly. 30 of 44 got a value. The 16 that release under three times their relaxation energy were off by a median factor of 10, and by up to 10⁵. The other 14 were off by a median factor of about 6,000, and by up to 10¹⁰ or more, nearly all too low, as were all 7 at attractive centres.", "barriers": "Missed. The cross-sections' own had a value for only 11, which missed by 0.02 eV on average, or as much as their size. Of the 16 classical barriers on the curves, 8 were under 0.1 eV, and the rest were 0.12 to 2.3 eV. So a high barrier or a small cross-section here doesn't show that the real capture is slow."}, "known_error": "A random sample, of 69 levels of 25 defects, was repeated in HSE06 in a cell about twice as large, at one k-point. In gaps over 2 eV the levels moved by 0.3% of the gap on average, the relaxation energies by 1.5% of their mean and the barriers by 5% of theirs. In narrower gaps those were 1.3%, 7% and 27%, the last mostly in a few cases. Cross-sections typically moved under twofold, but at worst by over 10⁵ (in Ge). By the later, fuller set of those repeats, about one in nine distances between the minima, and one in seven Huang–Rhys factors, moved by 10% or more. Searching 26 crossings in all coordinates changed their barriers by about 20% of their mean, and lowered 5 by over 0.1 eV. In a small cell, VASP's HSE06 repeated 172 sums of the two relaxation energies to 0.3% of their mean in the wider gaps, and to 0.5% in the narrower. In one more it ended in another electronic state, and was 55% higher. A barrier that rests on an extended curve is rough. Searching 61 defects again, with three times the random moves, found a lower state at 7 of their 183 stable charges (4%).", "definitions": "Q is the mass-weighted distance along the straight line from the higher charge's minimum (x = 0) to the lower's (x = 1). A charge's relaxation energy is its energy at the other's structure above its own minimum. Its phonon energy is from the cell's curvature along Q about that minimum, and its Huang–Rhys factor counts the phonons in its relaxation. A barrier on the curves is the least classical energy at which the two states meet, with the carrier at its band's edge. Tunnelling or a crossing off the line can make a real activation energy far lower, and a repulsive centre's field adds to it. Marcus's is (released − λ)²/4λ, for the mean relaxation energy λ, where the two are within twofold. A capture is inverted if it releases more than the final charge's relaxation energy. Light's energies are vertical ones, between the level and that band's edge. They're given where they lie in the gap and both charges keep the carrier on the defect, and don't show that it glows. A width is at half height, for a Gaussian. It takes one vibration along the line for all those in the cell, and so is narrower than they would give wherever soft and stiff ones both take part. A cross-section is for direct capture by many phonons alone, into one final structure, and is the coefficient over √(3kT/m), with the density-of-states mass. It leaves out capture through excited or hydrogen-like states, other vibrations, Auger capture and light, so a real one can be far larger. The carrier is taken to be in its band, though many oxides trap holes by themselves. A host's atom between the sites, with an empty site beside it, has sometimes just swung aside by about 1 Å, with its bonds whole. A small v is a vacancy.", "notes_with_values_in_HSE06_unless_they_name_another_method": ["In this host HSE06 traps a hole with no defect, about 0.24 eV from its band's edge. So a defect binds one only by as much as its level is deeper than that.", "Some of these results are doubtful; see the notes after them."], "band_gap_eV": {"HSE06": 4.21, "DD-r²SCAN": 5.54, "HISS": 5.39, "r²SCAN": 3.02}, "level_above_valence_band_eV": {"HSE06": 3.29, "DD-r²SCAN": 3.94, "HISS": 3.95, "r²SCAN": 2.32}, "distance_between_the_minima_u½Å": {"HSE06": 2.61, "DD-r²SCAN": 2.46, "HISS": 2.42, "r²SCAN": 2.73}, "longest_move_of_an_atom_Å": {"HSE06": 0.22, "DD-r²SCAN": 0.19, "HISS": 0.18, "r²SCAN": 0.25}, "part_of_each_relaxation_energy_from_ions_beyond_the_cell_eV": 0.3, "states": [{"charge": 3, "net_spin_μB": 0, "structure_in_HSE06": "One O lies between the sites, with 1 C at 1.26 Å, 1 Ga at 1.95 Å, 1 O at 2.14 Å and 1 Be at 2.44 Å. One Be lies 0.56 Å from a 4-fold site of Ga, with 3 O at 1.51 to 1.72 Å. One C lies between the sites, with 2 O at 1.26 to 1.30 Å and 1 Ga at 2.12 Å. A 3-fold site of O is empty, 1.54 Å from the O, 3.69 Å from the Be and 1.52 Å from the C. A 4-fold site of O is empty, 1.39 Å from the O, 2.40 Å from the Be and 2.52 Å from the C. The two empty sites are 2.84 Å apart. Of the host's other atoms, these have drawn apart: O–Ga from 1.94 to 2.53 Å.", "relaxation_energy_eV": {"HSE06": 1.42, "DD-r²SCAN": 1.5, "HISS": 1.51, "r²SCAN": 1.35}, "phonon_energy_meV": {"HSE06": 37, "DD-r²SCAN": 41, "HISS": 42, "r²SCAN": 35}, "Huang_Rhys_factor": {"HSE06": 34.0, "DD-r²SCAN": 33.0, "HISS": 33.0, "r²SCAN": 34.0}}, {"charge": 2, "net_spin_μB": 1, "structure_in_HSE06": "One O lies between the sites, with 1 C at 1.35 Å, 1 Ga at 1.91 Å, 1 Be at 2.11 Å and 1 O at 2.20 Å. One Be lies 0.41 Å from a 4-fold site of Ga, with 3 O at 1.53 to 1.72 Å. One C lies between the sites, with 2 O at 1.35 to 1.39 Å and 1 Ga at 2.02 Å. A 3-fold site of O is empty, 1.76 Å from the O, 3.54 Å from the Be and 1.59 Å from the C. A 4-fold site of O is empty, 1.25 Å from the O, 2.25 Å from the Be and 2.55 Å from the C. The two empty sites are 2.84 Å apart.", "relaxation_is_a_rough_one_from_an_extended_curve_in": "HSE06, DD-r²SCAN, HISS and r²SCAN", "relaxation_energy_eV": {"HSE06": 1.3, "DD-r²SCAN": 1.37, "HISS": 1.41, "r²SCAN": 1.09}, "phonon_energy_meV": {"HSE06": 36, "DD-r²SCAN": 39, "HISS": 40, "r²SCAN": 33}, "Huang_Rhys_factor": {"HSE06": 32.0, "DD-r²SCAN": 31.0, "HISS": 31.0, "r²SCAN": 28.0}}], "electron_capture": {"reaction": "Be_Ga–C_O(+3) + e⁻ → Be_Ga–C_O(+2)", "centre": "attractive", "energy_released_eV": {"HSE06": 0.92, "DD-r²SCAN": 1.6, "HISS": 1.44, "r²SCAN": 0.7}, "barrier_rests_on_an_extended_curve_in": "HSE06, DD-r²SCAN, HISS and r²SCAN", "barrier_on_the_curves_eV": {"HSE06": 0.03, "DD-r²SCAN": 0.01, "HISS": 0.0, "r²SCAN": 0.04}, "Marcus's_barrier_eV": {"HSE06": 0.04, "DD-r²SCAN": 0.0, "HISS": 0.0, "r²SCAN": 0.05}, "absorbed_light_that_frees_the_carrier_eV": {"HSE06": 2.34, "DD-r²SCAN": 3.1, "HISS": 2.96, "r²SCAN": 2.05}, "doubts_on_the_cross_section": "A value over 1.6e-13 cm² passes what s-wave scattering allows at 300 K, so it only shows that the capture is very fast.", "direct_multiphonon_cross_section_at_300_K_cm²": {"HSE06": 4.9e-13, "DD-r²SCAN": 1.1e-12, "HISS": 1.3e-12, "r²SCAN": 4.6e-13}, "its_range_among_the_hybrids_in_decades": 0.4, "in_HSE06": {"coupling_eV_per_u½Å": 0.097, "coupling_taken_at": "Be_Ga–C_O(+2)", "Sommerfeld_factor_at_300_K": 23.0, "coefficient_at_300_K_cm³_per_s": 1.1e-05, "cross_section_cm²": {"150 K": 8.7e-13, "450 K": 3.5e-13}, "its_activation_energy_near_300_K_eV": -0.02}}, "hole_capture": {"reaction": "Be_Ga–C_O(+2) + h⁺ → Be_Ga–C_O(+3)", "centre": "repulsive", "energy_released_eV": {"HSE06": 3.29, "DD-r²SCAN": 3.94, "HISS": 3.95, "r²SCAN": 2.32}, "Marcus's_barrier_eV": {"HSE06": 0.68, "DD-r²SCAN": 1.1, "HISS": 1.06, "r²SCAN": 0.25}, "emitted_light_eV": {"HSE06": 1.87, "DD-r²SCAN": 2.44, "HISS": 2.43, "r²SCAN": 0.97}, "its_width_at_0_K_eV": {"HSE06": 0.61, "DD-r²SCAN": 0.64, "HISS": 0.64, "r²SCAN": 0.58}, "doubts_on_the_cross_section": "A point charge overstates the repulsion of so heavy or weakly screened a carrier.", "direct_multiphonon_cross_section_at_300_K_cm²": {"HSE06": "under 1e-24", "DD-r²SCAN": "under 1e-24", "HISS": "under 1e-24", "r²SCAN": "under 1e-24"}, "in_HSE06": {"coupling_eV_per_u½Å": 0.0045, "coupling_taken_at": "Be_Ga–C_O(+2)", "Sommerfeld_factor_at_300_K": 2.8e-09}}, "agreement_between_methods": {"the_level_lies": {"in the gap's upper half": "HSE06, DD-r²SCAN, HISS and r²SCAN"}, "the_lower_barrier_on_the_curves_is": {"the electron's": "HSE06, DD-r²SCAN, HISS and r²SCAN"}, "the_electron's_capture_is": {"not inverted": "HSE06 and r²SCAN", "inverted": "DD-r²SCAN and HISS"}, "the_hole's_capture_is": {"inverted": "HSE06, DD-r²SCAN, HISS and r²SCAN"}, "range_of_λ_among_the_hybrids_as_percent_of_its_mean": 7}, "atoms_in_HSE06": {"orbital_that_takes_the_carrier": "By Löwdin's projections at x = 0.5 and one k-point, which can make like atoms differ, it has 50% on C1 (mostly p), 13% on O1 (mostly p), 9% on O2 (mostly p) and 6% on Ga1 (mostly p), and 2% on the half of the atoms that is furthest from the defect.", "bonds_and_near_distances_that_change_most_Å_from_+3_to_+2": ["O2–Ga7 2.533 → 2.295", "Ga6–O2 2.191 → 2.057", "Ga1–C1 2.119 → 2.023", "O2–C1 1.296 → 1.390", "O1–C1 1.261 → 1.352", "Ga7–O6 1.921 → 1.984"], "columns": "atom | place at x = 0, in Å from the defect's middle | move to x = 1, in Å | moments at x = 0 and 1, in μB | Bader charges likewise", "nearest_atoms": ["O1 | -0.39 -0.04 0.24 | 0.15 0.17 0.03 | 0.00 0.13 | -1.32 -1.31", "Be1 | 1.97 0.49 -0.14 | -0.17 -0.01 0.02 | 0.00 0.01 | 1.75 1.75", "O2 | 0.87 0.30 -1.46 | 0.05 0.05 -0.13 | 0.00 0.09 | -1.38 -1.36", "O3 | 2.45 -0.86 0.33 | -0.02 0.01 -0.02 | 0.00 0.00 | -1.47 -1.47", "O4 | 2.39 1.88 0.29 | -0.03 -0.02 0.00 | 0.00 0.00 | -1.49 -1.47", "Ga1 | -1.74 -0.81 -2.37 | 0.03 -0.01 0.08 | 0.00 0.07 | 1.85 1.79", "Ga2 | -2.04 0.76 0.90 | 0.11 0.04 -0.04 | 0.00 0.02 | 2.02 2.01", "Ga3 | -1.82 -2.64 0.94 | 0.01 0.00 -0.02 | 0.00 0.01 | 2.00 2.00", "Ga4 | -0.05 -1.11 2.91 | 0.00 0.00 -0.04 | 0.00 0.00 | 2.02 2.02", "Ga5 | -0.06 2.26 2.95 | -0.01 0.01 0.01 | 0.00 0.00 | 2.02 2.02", "O5 | -0.30 0.56 3.83 | 0.00 0.00 -0.01 | 0.00 0.00 | -1.32 -1.33", "Ga6 | 1.43 -1.08 -3.07 | -0.02 0.03 0.05 | 0.00 0.01 | 2.05 2.05", "Ga7 | 1.39 2.20 -3.05 | -0.03 -0.07 0.08 | 0.00 0.01 | 2.04 2.04", "O6 | 1.51 3.63 -4.32 | 0.00 -0.03 0.04 | 0.00 0.00 | -1.34 -1.35"]}, "curves_in_HSE06": {"columns": "x | Q in u½Å | the cell's energy in eV above its own minimum, of Be_Ga–C_O(+3) | of Be_Ga–C_O(+2). Brackets mark a point that the curve leaves out, as one charge's electrons are changing their state there or before it, and a dash one that wasn't obtained.", "points": ["-1.57 | -4.10 | 2.580 | (3.237)", "-1.13 | -2.96 | 1.388 | (2.045)", "-0.73 | -1.92 | 0.594 | (1.248)", "-0.35 | -0.92 | 0.138 | (0.783)", "0.00 | 0.00 | 0.000 | (0.609)", "0.25 | 0.65 | 0.071 | (0.495)", "0.50 | 1.31 | 0.283 | 0.250", "0.75 | 1.96 | 0.636 | 0.064", "1.00 | 2.61 | 1.126 | 0.000", "1.37 | 3.58 | 2.099 | 0.147", "1.75 | 4.56 | 3.369 | 0.608", "2.13 | 5.55 | 4.913 | 1.413", "2.51 | 6.55 | (6.708) | 2.625"]}, "host_crystal": {"primitive_cell_Å": ["0.0000 3.0398 0.0000", "-1.3888 0.0000 5.6410", "6.1283 -1.5199 0.0022"], "supercell_matrix": [[-2, -2, -1], [-4, 1, 0], [1, -1, -2]], "nearest_image_Å": 12.6, "means_over_directions_in_r²SCAN": {"optical_permittivity": 3.78, "static_permittivity": 11.0, "mean_longitudinal_optical_phonon_meV": 80}, "masses_of_one_band_and_valley_in_HSE06": {"electron": {"density_of_states": 0.27, "harmonic_mean": 0.27}, "hole": {"density_of_states": 3.7, "harmonic_mean": 3.6}}}, "notes_on_the_results": {"notes_with_values_in_HSE06_unless_they_name_another_method": ["This Be_Ga–C_O(+3) lies 0.05 eV above the lowest that was found at that charge, which lies on site 2 of Ga's 2 kinds (6 O at a mean 2.00 Å in the crystal) and site 2 of O's 3 kinds (4 Ga at a mean 2.01 Å in the crystal). The level between the two charges' lowest states, which needs a change of site, is at 3.35 eV from the valence band's edge.", "In Be_Ga–C_O(+3), C has left its site.", "In Be_Ga–C_O(+2), C has left its site.", "Be_Ga–C_O(+2) is never the lowest charge (a negative U), by at least 0.40 eV: +3 and +1 are equal at 2.95 eV from the valence band's edge, though their lowest states and its own aren't all on one kind of site.", "When the lowest Be_Ga–C_O(+3) was given an electron, it relaxed to a state 0.54 eV above the lowest Be_Ga–C_O(+2), which lies on site 1 of Ga's 2 kinds (4 O at a mean 1.84 Å in the crystal) and site 1 of O's 3 kinds (3 Ga at a mean 1.91 Å in the crystal)."]}, "run_times": ["HSE06 relaxation and search for lower electronic states in our DFT code, 4 runs (170 atoms): 22 to 45 s each on one H100.", "HSE06 in our DFT code: both charges' relaxations, the points of both curves, and the searches for lower electronic states (170 atoms): 232 s on one H100.", "HSE06 relaxation of the perfect supercell, and band edges in the primitive cell, in our DFT code (170 atoms): 19 s on one H200.", "HSE06 electron–phonon couplings with the band edges in our DFT code (170 atoms): 118 s on one H100.", "DD-r²SCAN in our DFT code: both charges' relaxations, the points of both curves, and the searches for lower electronic states (170 atoms): 300 s on one H100.", "DD-r²SCAN relaxation of the perfect supercell, and band edges in the primitive cell, in our DFT code (170 atoms): 17 s on one H200.", "HISS in our DFT code: both charges' relaxations, the points of both curves, and the searches for lower electronic states (170 atoms): 251 s on one H100.", "HISS relaxation of the perfect supercell, and band edges in the primitive cell, in our DFT code (170 atoms): 51 s on one H200.", "r²SCAN in our DFT code: both charges' relaxations, the points of both curves, and the searches for lower electronic states (170 atoms): 1,123 s on 32 vCPUs (AMD EPYC 9755).", "r²SCAN relaxation of the perfect supercell, and band edges in the primitive cell, in our DFT code (170 atoms): 20 s on 32 vCPUs (AMD EPYC)."]}